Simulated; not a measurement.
{"formula": "Ba3Ag9In2", "space_group": "Immm", "property": "optical response and colour of a metal", "method": {"name": "r²SCAN", "program": "dft", "known_error": "In our tests on 21 metals, its reflectance near 633 nm missed the measured one by 4 percentage points in the median, but by 19 to 28 in copper, TiN and AuAl₂, and in an earlier test by 38 in VN."}, "notes": ["The spectrum is that of independent particles, without local fields or spin–orbit coupling. The free electrons' damping isn't calculated, but taken as 0.1 eV. The transitions between bands are smeared by 0.1 eV, and their lifetimes, which would smooth peaks and dips, are left out.", "A reflectance is a flat surface's at normal incidence, and the colour is that of its mirror reflection in daylight. They and ε are means over polarisations. The film is free-standing and has that mean ε, and the sunlight is AM1.5G. The sphere is far smaller than the wavelength, and a value for a range is a mean over photon energy.", "r²SCAN puts the filled d bands of Ag too high, so any transitions from them begin too low, in a true metal by some tenths of an eV.", "The lowest plasmon is taken as the first energy at which ε₁ rises through zero with an ε₂ under 2, or under 5 if that zero is sharp. The strongest peak of energy loss can lie far higher."], "structure": {"cell": {"a": 4.876, "b": 9.845, "c": 14.606}, "sites": [["Ba", "2a", 0, 0, 0], ["Ba", "4i", 0, 0, 0.2927], ["Ag", "2d", 0.5, 0, 0.5], ["Ag", "8l", 0, 0.2862, 0.1323], ["Ag", "8l", 0, 0.3535, 0.3361], ["In", "4h", 0, 0.1897, 0.5]], "relaxed_in": "r²SCAN", "starting_structure": "a calculated one from the Alexandria database"}, "values": {"unscreened_plasma_energy_of_free_electrons_eV": 3.43, "least_unscreened_plasma_energy_over_polarisations_eV": 3.21, "polarisation_of_plasmon_and_onset": "along a", "lowest_plasmon_eV": 7.61, "interband_onset_eV": null, "reflectance_percent": {"450 nm": 63, "550 nm": 63, "633 nm": 65, "650 nm": 66}, "permittivity_at_633_nm": {"ε1": -9.4, "ε2": 13}, "interband_ε2": {"0.5 eV": 87, "0.75 eV": 57, "1 eV": 38, "1.25 eV": 25, "1.5 eV": 21, "2 eV": 13, "3 eV": 5.0, "5 eV": 4.0}, "plasmonic_quality_−ε1/ε2_at_633_nm": 0.74, "colour_CIELAB": {"L*": 84, "a*": 0, "b*": 0, "C*": 0}, "sunlight_absorbed_by_an_opaque_piece_percent": 32, "daylight_through_a_10_nm_film_percent": 33, "width_of_hyperbolic_range_eV": 0.0, "absorption_of_a_small_sphere_in_water_um2_per_um3": {"400 to 700 nm": 28, "700 to 1350 nm": 4.9}, "mean_interband_ε2_from_800_to_2500_nm": 42}, "ground_state": {"method": "r²SCAN", "program": "dft", "energy_above_hull_meV_per_atom": 53, "magnetic_order": "none"}, "notes_on_the_results": {"notes": ["The free electrons' plasma energy is 3.43 eV (3.7 along a, 3.2 along b and 3.4 along c). The plasmon is given for light polarised along a, where the crystal conducts best. That polarisation's ε₁ first rises through zero at 5.20 eV, but with an ε₂ of 3.5 that is too damped to count as a plasmon. With such a loss a zero counts only if its width is under a fifth of its energy, and this one's width is 2.82 eV. The lowest zero that is sharp, or has little loss, is the plasmon at 7.61 eV. By axis, the lowest plasmons are: 7.61 eV (a zero at 5.20 eV is too damped) along a, 7.50 eV (a zero at 4.24 eV is too damped) along b and 7.84 eV along c.", "Up to 8 eV, the mean ε₂ of the transitions between bands has a local peak of 4.1 at 5.1 eV. For light polarised along a, the ε₂ of the transitions between bands is already over 1 at 0.3 eV, the lowest energy that is looked at, so no onset is given. A clear window, in which it stays under 1 just above the plasmon, is looked for only where the plasmon lies under 5 eV.", "At 633 nm, by axis, ε is −13 + 13i along a, −7.4 + 13i along b and −7.7 + 12i along c. Depending on the polarisation, it reflects 72% along a, 61% along b and 62% along c, a contrast of 11 points.", "Between 0.5 and 5 eV, a small sphere of it in water absorbs with its most prominent peak at 3.65 eV, where its cross-section for each volume is 96 μm² per μm³ and ε is −2.8 + 3.0i for the polarisation that absorbs most. The sphere's plasmon needs ε₁ near −3.5 and a small ε₂.", "From 4.24 eV to 4.76 eV, ε₁ is negative for one polarisation and positive for another, and that is the widest of several such stretches. But to count as hyperbolic it has to be larger in size than ε₂ in both, and no such range is 0.05 eV wide. Within that stretch it comes nearest at 4.60 eV, where ε is −0.28 + 3.6i along a, 0.31 + 4.2i along b and −0.11 + 4.0i along c."]}, "run_times": {"this_property": ["r²SCAN single point with independent-particle optics (14 atoms, 189 k-points, 227 bands, k·p interpolation between the k-points): 4.8 min on 4 vCPUs (Intel Xeon)."]}}